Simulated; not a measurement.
{"formula": "PdAu14As", "space_group": "Amm2", "property": "relaxed structure and formation energy", "method": {"name": "r²SCAN", "program": "dft", "known_error": "On alloys and other crystals with few anions or none in our tests, it missed measured formation enthalpies by 0.05 eV per atom and volumes by 1.5% on average. Its competing phases and elements may have used any of our builds. Put on one zero, their energies agreed within 0.13 meV per atom in nine of ten, but about one magnetic run in fifty ended in another state."}, "notes": ["A learned potential took the relaxation's first steps, and DFT finished it. No distortion of lower symmetry was looked for, except any that an order of spins or orbitals brings, so the crystal may be unstable against one.", "The values with spin–orbit coupling rest on a further run, with no atom moved. All the others leave it out.", "The hull is built from a list of measured and predicted phases of these elements, in the same method. Most of those were relaxed by a learned potential and then loosely by DFT, which in a few left the potential's cell as it was.", "In our tests the cohesive energies of 22 transition metals missed by 0.4 eV per atom on average, and a compound carries its elements' errors in proportion.", "The states at the Fermi level are averaged over about 0.1 eV.", "A label such as Au1 counts that element's sites, in the structure's order.", "The formation energy is relative to fcc Pd (ferromagnetic in r²SCAN, unlike the real metal; the moments lower that metal by about 10 meV per Pd atom), fcc Au and black As (not its usual form).", "Our list of phases has no other structure of this formula, so none was compared."], "structure": {"cell": {"a": 9.607, "b": 5.719, "c": 10.162}, "sites": [["Pd", "2a", 0, 0, 0], ["Au", "2b", 0.5, 0, 0.1686], ["Au", "2b", 0.5, 0, 0.6698], ["Au", "4c", 0.2453, 0, 0.8358], ["Au", "4c", 0.2505, 0, 0.3346], ["Au", "4d", 0, 0.248, 0.2503], ["Au", "4e", 0.5, 0.2498, 0.919], ["Au", "8f", 0.2482, 0.249, 0.0845], ["As", "2a", 0, 0, 0.5024]], "relaxed_in": "r²SCAN", "before_relaxation": {"source": "a calculated one from the Alexandria database", "space_group": "Amm2", "cell": {"a": 9.623, "b": 5.704, "c": 10.472}, "sites": [["Pd", "2a", 0, 0, 0], ["Au", "2b", 0.5, 0, 0.1814], ["Au", "2b", 0.5, 0, 0.6812], ["Au", "4c", 0.2463, 0, 0.8424], ["Au", "4c", 0.2487, 0, 0.343], ["Au", "4d", 0, 0.249, 0.2504], ["Au", "4e", 0.5, 0.2493, 0.9305], ["Au", "8f", 0.2485, 0.249, 0.0915], ["As", "2a", 0, 0, 0.5011]]}}, "values": {"formation_energy_eV_per_atom": 0.03, "energy_above_hull_meV_per_atom": 74, "cohesive_energy_eV_per_atom": 3.4, "band_gap_eV": 0.0, "states_at_fermi_level_per_eV_per_atom": 0.35, "unenhanced_sommerfeld_coefficient_mJ_per_K2_per_mol_of_atoms": 0.82, "density_g_per_cm3": 17.48, "volume_Å3_per_atom": 17.45, "magnetic_order": "none", "formation_energy_with_spin_orbit_eV_per_atom": 0.03, "band_gap_with_spin_orbit_eV": 0.0, "states_at_fermi_level_with_spin_orbit_per_eV_per_atom": 0.36, "dimensions_of_bonding": 3, "is_polar": true, "nearest_neighbours_Å": {"Au–Au": 2.84, "Pd–As": 2.86}, "neighbours": {"Pd": "2 As at 2.86 Å and 10 Au (2 at 2.89, 6 at 2.91 and 2 at 2.92 Å)", "Au1, Au2 and Au6": "12 Au at 2.86 to 2.97 Å [anticuboctahedron]", "Au3": "11 Au at 2.86 to 2.97 Å and 1 Pd at 2.89 Å [cuboctahedron]", "Au4": "11 Au at 2.86 to 2.93 Å and 1 As at 2.95 Å", "Au5": "8 Au at 2.84 to 2.92 Å, 2 As at 2.90 and 2.93 Å and 2 Pd at 2.91 and 2.92 Å", "Au7": "10 Au at 2.85 to 2.95 Å, 1 As at 2.91 Å and 1 Pd at 2.91 Å", "As": "2 Pd at 2.86 Å and 10 Au at 2.90 to 2.95 Å [AsPd₂Au₁₀ anticuboctahedron]"}, "lowest_mixture_of_other_formulas": [{"formula": "Au", "share_of_atoms": 0.875}, {"formula": "PdAs2", "space_group": "Pa-3", "share_of_atoms": 0.068, "formation_energy_eV_per_atom": -0.345, "structure_is_from": "the Materials Project"}, {"formula": "Pd7As3", "space_group": "R-3", "share_of_atoms": 0.057, "formation_energy_eV_per_atom": -0.376, "structure_is_by_analogy": true}], "energy_above_that_mixture_meV_per_atom": 74}, "notes_on_the_results": {"notes": ["No lower state came from starting with parallel spins."]}, "run_times": {"relaxation_and_ground_state": ["The learned potential PET-MAD, first guess at the structure, which DFT may not use (16 atoms): 14 s on 4 vCPUs (AMD EPYC).", "r²SCAN single point, 2 runs (16 atoms): 40 s (32 k-points, spin-polarised) and 46 s (120 k-points, light settings) on 4 vCPUs (Intel Xeon).", "r²SCAN single point, 3 runs (16 atoms): from 15 s (120 k-points, spin-polarised, light settings) to 49 s (768 k-points) on 16 vCPUs (Intel Xeon), summing to 89 s.", "r²SCAN relaxation (16 atoms, 128 k-points, 6 steps): 62 s on 16 vCPUs (Intel Xeon).", "r²SCAN single point with band energies (16 atoms, 180 k-points, bands at 148 k-points): 52 s on 16 vCPUs (Intel Xeon).", "r²SCAN single point with density of states (16 atoms, 75 k-points, 600-point k-mesh for the density of states): 41 s on 16 vCPUs (Intel Xeon).", "r²SCAN+SOC single point with density of states (16 atoms, 75 k-points, 600-point k-mesh for the density of states): 2.8 min on 16 vCPUs (Intel Xeon).", "Together these used 2.0 vCPU-hours."]}}